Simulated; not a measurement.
{"formula": "Li2CoGeO4", "space_group": "Pc", "property": "electric field gradients and quadrupole couplings", "method": {"name": "r²SCAN+U (U = 2.3 eV on Co)", "program": "dft", "known_error": "In our tests on 74 crystals, none a known magnet or with a U, 83 quadrupole couplings lay typically 10% from the measured ones, but small ones can be far off, and in four salts with nearly degenerate d orbitals Fe's Mössbauer splittings were mostly 1.6 to 3 times too large."}, "notes": ["The gradients are for atoms at rest. Vzz is the tensor's principal value of largest size. A coupling is the size of eQVzz/h, for the isotope's tabulated quadrupole moment Q (Stone, IAEA, INDC(NDS)-0833, 2021). A site's number counts its element's sites in the structure's order.", "The gradients are those of the magnetic state, whose order, uneven filling of the orbitals or slight distortion can give a site a gradient or an asymmetry that the structure's symmetry forbids. Where it makes a site's atoms differ, the largest is given. An NQR line leaves out the hyperfine field of that order, which would split it.", "The remaining notes are on the crystal's structure and ground state.", "In our tests on oxides, the gap in r²SCAN with a U missed measured ones by 0.5 eV on average, and was about as often too wide as too narrow.", "r²SCAN+U can choose the wrong magnetic order, or give one to a crystal that really has none."], "caution": "Some of these results are doubtful; see the notes after them.", "structure": {"cell": {"a": 5.021, "b": 5.459, "c": 8.085, "beta": 128.3}, "sites": [["Li", "2a", 0, 0.1626, 0], ["Li", "2a", 0.2507, 0.3273, 0.7513], ["Co", "2a", 0.7443, 0.3348, 0.2457], ["Ge", "2a", 0.4938, 0.1676, 0.5002], ["O", "2a", 0.1429, 0.1746, 0.5005], ["O", "2a", 0.3739, 0.3229, 0.2716], ["O", "2a", 0.6068, 0.1371, -0.001], ["O", "2a", 0.8371, 0.3187, 0.7288]], "relaxed_in": "r²SCAN+U (U = 2.3 eV on Co)", "starting_structure": "a calculated one from the Alexandria database"}, "values": {"sites": {"Li1": {"Vzz_1e21_V_per_m2": 0.063, "asymmetry": 0.84, "isotope": "7Li", "quadrupole_coupling_size_MHz": 0.061, "highest_NQR_line_MHz": 0.034}, "Li2": {"Vzz_1e21_V_per_m2": -0.029, "asymmetry": 0.56, "isotope": "7Li", "quadrupole_coupling_size_MHz": 0.028, "highest_NQR_line_MHz": 0.015}, "Co": {"Vzz_1e21_V_per_m2": -1.53, "asymmetry": 0.18, "Vzz_axis": "at 43° to its shortest bond (to O)", "isotope": "59Co", "quadrupole_coupling_size_MHz": 15.5, "highest_NQR_line_MHz": 3.31}, "Ge": {"Vzz_1e21_V_per_m2": -0.76, "asymmetry": 1.0, "isotope": "73Ge", "quadrupole_coupling_size_MHz": 3.59, "highest_NQR_line_MHz": 0.547}, "O1": {"Vzz_1e21_V_per_m2": 8.17, "asymmetry": 0.49, "isotope": "17O", "quadrupole_coupling_size_MHz": 5.06, "highest_NQR_line_MHz": 1.45}, "O2": {"Vzz_1e21_V_per_m2": 8.12, "asymmetry": 0.55, "isotope": "17O", "quadrupole_coupling_size_MHz": 5.02, "highest_NQR_line_MHz": 1.43}, "O3": {"Vzz_1e21_V_per_m2": 8.6, "asymmetry": 0.49, "isotope": "17O", "quadrupole_coupling_size_MHz": 5.33, "highest_NQR_line_MHz": 1.53}, "O4": {"Vzz_1e21_V_per_m2": 8.28, "asymmetry": 0.54, "isotope": "17O", "quadrupole_coupling_size_MHz": 5.12, "highest_NQR_line_MHz": 1.46}}}, "ground_state": {"method": "r²SCAN+U", "program": "dft", "energy_above_hull_meV_per_atom": 0, "magnetic_order": "antiferromagnetic"}, "notes_on_the_results": {"notes": ["By Löwdin's projections, Co's d orbitals hold 7.25 electrons, and dxy + dx²−y² − (dxz + dyz)/2 − dz² is −0.05, with z along the axis of Vzz. These counts move charge from anions to cations, so they compare only between sites with like neighbours, and to about 0.03 electron. A positive imbalance makes Vzz more positive, but uneven p orbitals, which aren't counted, often outweigh it.", "Where the asymmetry is near 1, Vzz's sign and axis say little.", "The remaining notes are on the crystal's structure and ground state.", "The electrons with a U may settle in several states, and this is the lowest that a search found in this cell."]}, "run_times": {"this_property": ["r²SCAN+U single point with electric field gradients (32 atoms, 120 k-points, spin-polarised): 1.9 min on 16 vCPUs (Intel Xeon).", "r²SCAN+U single point (32 atoms, 120 k-points, spin-polarised): 1.9 min on 16 vCPUs (Intel Xeon).", "Together these used 61 vCPU-minutes."]}}